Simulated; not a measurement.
{"formula": "ScZrRh6", "space_group": "P4/mmm", "property": "relaxed structure and formation energy", "method": {"name": "r²SCAN", "program": "dft", "known_error": "On alloys and other crystals with few anions or none in our tests, it missed measured formation enthalpies by 0.05 eV per atom and volumes by 1.5% on average. Its competing phases and elements may have used any of our builds. Put on one zero, their energies agreed within 0.13 meV per atom in nine of ten, but about one magnetic run in fifty ended in another state."}, "notes": ["A learned potential took the relaxation's first steps, and DFT finished it. No distortion of lower symmetry was looked for, except any that an order of spins or orbitals brings, so the crystal may be unstable against one.", "The hull is built from a list of measured and predicted phases of these elements, in the same method. Most of those were relaxed by a learned potential and then loosely by DFT, which in a few left the potential's cell as it was.", "In our tests the cohesive energies of 22 transition metals missed by 0.4 eV per atom on average, and a compound carries its elements' errors in proportion.", "The states at the Fermi level are averaged over about 0.1 eV.", "A label such as Rh1 counts that element's sites, in the structure's order.", "The formation energy is relative to hcp Sc (ferromagnetic in r²SCAN, unlike the real metal; the moments lower that metal by about 40 meV per Sc atom), ω-Zr (lower in r²SCAN than its usual form) and fcc Rh.", "Our list of phases has no other structure of this formula, so none was compared."], "structure": {"cell": {"a": 5.536, "c": 3.911}, "sites": [["Sc", "1a", 0, 0, 0], ["Zr", "1c", 0.5, 0.5, 0], ["Rh", "2f", 0, 0.5, 0], ["Rh", "4k", 0.2488, 0.2488, 0.5]], "relaxed_in": "r²SCAN", "before_relaxation": {"source": "a guess, made by putting other elements into another crystal's structure, and relaxing or resizing it with learned potentials", "space_group": "P4/mmm", "cell": {"a": 5.54, "c": 3.919}, "sites": [["Sc", "1a", 0, 0, 0], ["Zr", "1c", 0.5, 0.5, 0], ["Rh", "2f", 0, 0.5, 0], ["Rh", "4k", 0.25, 0.25, 0.5]]}}, "values": {"formation_energy_eV_per_atom": -0.692, "energy_above_hull_meV_per_atom": 1, "cohesive_energy_eV_per_atom": 5.99, "band_gap_eV": 0.0, "states_at_fermi_level_per_eV_per_atom": 0.86, "unenhanced_sommerfeld_coefficient_mJ_per_K2_per_mol_of_atoms": 2.04, "density_g_per_cm3": 10.44, "volume_Å3_per_atom": 14.98, "magnetic_order": "none", "dimensions_of_bonding": 3, "is_polar": false, "nearest_neighbours_Å": {"Rh–Rh": 2.75, "Sc–Rh": 2.76, "Zr–Rh": 2.77}, "neighbours": {"Sc": "12 Rh (8 at 2.76 and 4 at 2.77 Å) [cuboctahedron]", "Zr": "12 Rh at 2.77 Å [cuboctahedron]", "Rh1": "8 Rh at 2.77 Å, 2 Sc at 2.77 Å and 2 Zr at 2.77 Å [cuboctahedron]", "Rh2": "8 Rh (2 at 2.75, 4 at 2.77 and 2 at 2.78 Å), 2 Sc at 2.76 Å and 2 Zr at 2.77 Å [cuboctahedron]"}, "shortest_distances_of_other_pairs_Å": {"Sc–Sc": 3.91, "Zr–Zr": 3.91, "Sc–Zr": 3.91}, "lowest_mixture_of_other_formulas": [{"formula": "ScRh3", "space_group": "Pm-3m", "share_of_atoms": 0.5, "formation_energy_eV_per_atom": -0.646, "structure_is_from": "the Materials Project"}, {"formula": "ZrRh3", "space_group": "Pm-3m", "share_of_atoms": 0.5, "formation_energy_eV_per_atom": -0.74, "structure_is_from": "the Materials Project"}], "energy_above_that_mixture_meV_per_atom": 1}, "notes_on_the_results": {"notes": ["The relaxed crystal is itself among the listed phases, one built by analogy with a form of UScRh₆.", "No lower state came from starting with parallel or opposed spins."]}, "run_times": {"relaxation_and_ground_state": ["The learned potential PET-MAD, first guess at the structure, which DFT may not use (8 atoms): 13 s on 4 vCPUs (AMD EPYC).", "r²SCAN single point, 20 runs: from 8 s (8 atoms, 300 k-points, light settings) to 36 s (16 atoms, 150 k-points, spin-polarised, light settings) on 4 vCPUs (AMD EPYC), summing to 5.4 min.", "r²SCAN relaxation (8 atoms, 300 k-points, 5 steps): 16 s on 4 vCPUs (AMD EPYC).", "r²SCAN single point with band energies (8 atoms, 350 k-points, bands at 194 k-points): 17 s on 4 vCPUs (AMD EPYC).", "Together these used 25 vCPU-minutes."]}}